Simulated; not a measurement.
{"formula": "Sn4As3", "space_group": "R-3m", "property": "relaxed structure and ground state", "method": {"name": "BEEF-vdW", "program": "VASP 6.6.1", "in_general": "The crystal is relaxed with density functional theory in VASP, a plane-wave PAW code, using BEEF-vdW, a nonlocal van der Waals functional that was trained on molecules, solids and surfaces, with spin. DFT starts from a learned potential's guess (PET-MAD or PET-OMat) where that lies near the starting structure, and from the starting structure too where the guess goes far. A few collinear magnetic orders are tried wherever a moment survives, and the relaxation keeps the starting symmetry unless such an order lowers it. All this is at 0 K, for perfectly ordered crystals, without zero-point energy, spin–orbit coupling or a Hubbard U. VASP gives the energies, forces and stresses, and our own optimiser moves the atoms and the cell, with the stress corrected for the finite cutoff."}, "structure": {"cell": {"a": 4.189, "c": 37.699}, "sites": [["Sn", "6c", 0, 0, 0.1338], ["Sn", "6c", 0, 0, 0.2901], ["As", "3a", 0, 0, 0], ["As", "6c", 0, 0, 0.4299]], "relaxed_in": "BEEF-vdW", "starting_structure": "a calculated one from the Materials Project", "before_relaxation": {"space_group": "R-3m", "cell": {"a": 4.113, "c": 36.492}, "sites": [["Sn", "6c", 0, 0, 0.1352], ["Sn", "6c", 0, 0, 0.2891], ["As", "3a", 0, 0, 0], ["As", "6c", 0, 0, 0.43]]}}, "values": {"volume_Å3_per_atom": 27.28, "density_g_per_cm3": 6.08, "formation_energy_eV_per_atom": -0.054, "band_gap_eV": 0.0, "magnetic_order": "none"}, "measured": ["Measured at an unlisted temperature: a = 4.083 Å and c = 36.002 Å (Philosophical Magazine, Serie 7 20, 913, 1935; COD 1010003). Cells that old were often given in kX units, and so may be 0.2% too short. The relaxed volume is 10.2% larger. Only the cell is compared, since that entry's coordinates are uncertain."], "notes_on_the_results": {"notes": ["Relaxed Sn₄As₃: space group R-3m, 7 atoms in the primitive cell, 27.28 Å³ per atom, 6.08 g/cm³", "Neighbours: Sn1 has 3 As at 2.80 Å and 3 Sn at 3.46 Å. Sn2 has 6 As (3 at 2.92 and 3 at 3.14 Å) [SnAs₆ octahedron, angles 84 to 92°]. As1 has 6 Sn at 2.92 Å. As2 has 6 Sn (3 at 2.80 and 3 at 3.14 Å).", "The strongest bonds, judged by their lengths, form layers, and the shortest contact between those is Sn–Sn at 3.46 Å.", "Formation energy: −0.054 eV per atom, from grey Sn (space group Fd-3m) and grey As (space group R-3m).", "Magnetism: no moments survive from a start with parallel spins.", "Band gap (BEEF-vdW): none, so it is a metal. The density of states at the Fermi level, averaged over about 0.1 eV, is 0.29 per eV per atom."]}, "run_times": {"this_calculation": ["The learned potential PET-MAD, first guess at the structure, which DFT may not use (7 atoms): 8 s on 4 vCPUs (AMD EPYC).", "VASP, BEEF-vdW single point (7 atoms, 49 k-points, spin-polarised, light settings): 49 s on 16 vCPUs (AMD EPYC).", "The learned potential PET-OMat, finite-difference Hessian to precondition DFT's relaxation, 2 runs (7 atoms): 10 to 12 s each on 4 vCPUs (AMD EPYC).", "VASP, BEEF-vdW relaxation, 2 runs (7 atoms): 5.3 min (98 k-points, 6 steps) and 8.0 min (338 k-points, 4 steps) on 16 vCPUs (AMD EPYC).", "VASP, BEEF-vdW single point with band energies (7 atoms, 338 k-points, bands at 88 k-points): 2.0 min on 16 vCPUs (Intel Xeon).", "Together these used 4.4 vCPU-hours."]}}